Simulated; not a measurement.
{"formula": "Mg2Co5SnB2", "space_group": "P4/mbm", "property": "plasma frequency and Fermi velocity", "method": {"name": "r²SCAN", "program": "The DFT code and BoltzTraP2 26.3.1", "known_error": "In our tests on 28 metals, its plasma frequencies missed the measured ones by 13% in the median and were mostly too high, most of all in the magnets Fe and FeSn, at 1.7 and 2.6 times the measured."}, "notes": ["BoltzTraP2 interpolated the bands from 684 irreducible k-points. The sums over the Fermi surface are at 300 K, without spin–orbit coupling, averaged over magnetic domains. The plasma frequency is Drude's, unscreened. All electrons are taken to have one mean free path λ, which isn't calculated. Correlations that make electrons heavier are left out.", "These are the figures of the magnetic order that is given, and can change much with that order.", "The remaining notes are on the crystal's structure and ground state.", "r²SCAN puts the magnetic metals Cr, Fe and Co too low in energy beside many of their compounds, so one that has been made can seem unstable, most of all where that element is among its competing phases.", "r²SCAN can give a metal moments that are too large, or that the real one lacks, and can choose the wrong order."], "values": {"plasma_frequency_eV": 2.06, "rms_fermi_velocity_1e5_m_per_s": 2.56, "resistivity_times_mean_free_path_1e-16_ohm_m2": 33.5, "lowest_plasma_frequency_eV": 1.57, "highest_plasma_frequency_eV": 2.79, "resistivity_times_mean_free_path_along_best_axis_1e-16_ohm_m2": 19.1, "resistivity_times_mean_free_path_along_worst_axis_1e-16_ohm_m2": 53.9, "spin_polarisation_of_current_percent": -13}, "structure": {"cell": {"a": 8.881, "c": 2.893}, "sites": [["Mg", "4g", 0.1763, 0.6763, 0], ["Co", "2c", 0, 0.5, 0.5], ["Co", "8j", 0.0704, 0.2297, 0.5], ["Sn", "2a", 0, 0, 0], ["B", "4g", 0.3814, 0.8814, 0]], "relaxed_in": "r²SCAN", "starting_structure": "a calculated one from the Alexandria database"}, "ground_state": {"method": "r²SCAN", "program": "dft", "energy_above_hull_meV_per_atom": 80, "magnetic_order": "ferrimagnetic", "kind_of_order_is_decided_in_this_method": false}, "notes_on_the_results": {"notes": ["The plasma frequency is 1.57 eV in the ab plane and 2.79 along c, with a root mean square of 2.06.", "The resistivity times λ is 53.9 × 10⁻¹⁶ Ω m² in the ab plane and 19.1 along c, with a harmonic mean of 33.5.", "The mean plasma frequency is 1.36 eV for the majority spin and 1.55 eV for the minority spin, which add in squares. In these sums the two spins have 0.10 and 0.18 states per eV and atom, with root-mean-square velocities of 2.77 and 2.43 × 10⁵ m/s. With one relaxation time, the current's spin polarisation is 13%, in favour of the minority spin."]}, "run_times": {"this_property": ["r²SCAN single point with band energies, 6 runs (20 atoms, 384 k-points, spin-polarised): from 1.9 min (bands at 91 k-points) to 2.7 min (bands at 342 k-points) on 16 vCPUs (AMD EPYC), summing to 14 min.", "BoltzTraP2, band interpolation and Boltzmann transport, 3 runs (20 atoms, 20 bands): from 6 s (91 irreducible k-points) to 9 s (684 irreducible k-points) on 4 vCPUs (AMD EPYC), summing to 21 s.", "Together these used 3.8 vCPU-hours."]}}